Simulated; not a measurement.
{"material": "amorphous Si₇₇Y₂₃ oxynitride with 52% N", "family": "silicate glasses and oxynitrides", "design": {"base": "Si", "second": "Y", "second_percent": 23, "third": null, "third_percent": 0, "fourth": null, "fourth_percent": 0, "nitrogen": 52}, "nominal_atomic_percent": {"N": 31.17, "O": 28.77, "Si": 30.85, "Y": 9.21}, "method": "One cell of this glass, which learned potentials quenched from the melt and DFT then relaxed. One cell's values scatter about the glass's. Springs kept the hot anions from pairing. So fast a quench leaves more disorder than a real glass has, and the composition may really crystallise or unmix. VASP then calculated the cells in r²SCAN+rVV10 at one k-point, without spin. A cell counts as relaxed if no force is over 0.15 eV/Å. A learned potential proposes how the ions follow a strain or a field, and directions in which it slides are pinned. That can leave one cell's modulus a fifth too high. The moduli are Voigt's averages, an upper bound. Neighbours are counted within 1.32 times the cation's usual distance to its three nearest anions, and their means are over the cations. The mean bond length averages each kind of bond's median. The formation energy is from the elements' crystals and molecules, whose runs had their own cutoff and k-meshes, with no correction. The electrons' responses are plain r²SCAN's. The spectrum is of independent electrons on a finer mesh, with the empty bands raised by HSE06's shift. Tauc's line is fitted where α is 30,000 to 200,000 per cm, and no gap is given where it ends well below the cells' lowest transitions. The index is at 633 nm, from ε∞ in a finite field, with that spectrum's dispersion.", "check_against_measurements": {"summary": "Against measurements on dense films and bulk glasses of oxides and oxynitrides, this method's mean error, and its root-mean-square error in a change, were: density 1% low and 5% (45 cases); Young's modulus 18% low and 21% (29 cases); index 1% high and 3% (34 cases); dielectric constant κ 3% low and 37% (76 cases); Tauc gap 13% low and 23% (31 cases, and 1 with no value). Over amorphous materials of all sorts, they were 1% high and 2% for 50 bond lengths, and 1% high and 13% for 53 coordination numbers. No formation energy or thermal conductivity was compared.", "properties": {"density": {"bar": "met", "least_change_taken_as_resolved": "12%"}, "Young's modulus": {"bar": "missed, with an error in a change of 21% (23% among films), against a bar of 11% and 64% for predicting no change", "least_change_taken_as_resolved": "26%"}, "refractive index": {"bar": "missed, with an error in a change of 4.1% among films, against a bar of 3.5% and 19% for predicting no change", "least_change_taken_as_resolved": "7%"}, "dielectric constant κ": {"bar": "missed, with an error in a change of 37% (45% among films), against a bar of 15% and 90% for predicting no change", "least_change_taken_as_resolved": "45%"}, "Tauc gap": {"bar": "missed, with an error in a change of 23%, against a bar of 9% and 39% for predicting no change", "least_change_taken_as_resolved": "26%"}, "mean bond length": {"bar": "missed, with an error in a change of 2.7% among films, against a bar of 2% and 22% for predicting no change", "least_change_taken_as_resolved": "4%"}, "mean coordination number": {"bar": "missed, with an error in a change of 13% (15% among films), against a bar of 10% and 69% for predicting no change", "least_change_taken_as_resolved": "17%"}}}, "atoms_in_the_cell": {"N": 31, "O": 29, "Si": 31, "Y": 9}, "density_g_per_cm3": 3.486, "youngs_modulus_gpa": 152.465, "mean_coordination": 4.475, "mean_bond_length_angstrom": 1.915, "formation_energy_ev_per_atom": -2.126, "static_dielectric_constant": 10.001, "refractive_index": 1.918, "tauc_gap_ev": 4.318, "bulk_modulus_gpa": 111.71, "shear_modulus_gpa": 59.906, "electronic_dielectric_constant": 3.574, "hse06_gap_between_levels_at_gamma_ev": 3.551, "failures": [], "structure_from_the_learned_potential": {"cubic_cell_side_angstrom": 10.707, "positions_angstrom": {"N": [[8.371, 3.691, 10.109], [8.164, 7.692, 1.436], [8.366, 9.791, 7.808], [0.311, 8.73, 7.689], [8.706, 1.02, 10.214], [9.683, 9.083, 10.323], [5.176, 3.835, 6.702], [2.752, 4.319, 7.834], [7.681, 5.499, 3.152], [3.874, 1.601, 7.662], [6.493, 2.2, 1.013], [0.899, 6.093, 6.742], [7.132, 5.491, 5.785], [4.8, 6.429, 7.292], [5.206, 8.554, 5.448], [4.15, 0.472, 5.135], [0.235, 4.677, 9.179], [0.349, 1.589, 3.872], [2.61, 8.089, 6.75], [2.682, 10.092, 8.697], [6.475, 5.557, 0.536], [1.423, 0.458, 6.291], [7.183, 2.701, 5.008], [5.361, 9.887, 7.644], [4.756, 0.331, 10.222], [1.957, 2.452, 9.806], [10.669, 6.534, 0.695], [2.277, 4.96, 0.436], [0.175, 0.298, 8.808], [4.848, 3.02, 9.413], [3.681, 2.41, 1.172]], "O": [[1.107, 2.706, 1.669], [10.198, 9.809, 5.008], [9.501, 4.428, 4.604], [6.062, 9.644, 1.637], [1.771, 6.908, 9.32], [9.257, 1.259, 6.084], [6.876, 0.073, 5.581], [2.63, 2.61, 5.298], [0.378, 8.508, 2.653], [7.107, 8.736, 3.655], [4.381, 8.339, 0.345], [6.606, 9.018, 9.849], [8.599, 6.519, 9.789], [4.393, 6.273, 2.847], [7.072, 7.711, 7.44], [6.871, 1.864, 7.53], [2.64, 8.689, 3.938], [9.106, 2.428, 1.869], [6.863, 5.232, 8.496], [2.288, 7.617, 1.598], [0.354, 3.393, 6.896], [3.426, 5.419, 5.283], [8.566, 10.289, 1.891], [2.525, 10.388, 1.986], [2.8, 4.047, 3.215], [9.248, 7.086, 4.985], [5.347, 4.145, 4.019], [0.033, 0.472, 1.217], [0.897, 6.122, 3.467]], "Si": [[2.975, 1.26, 6.091], [10.574, 1.789, 2.262], [0.975, 4.684, 7.678], [1.006, 5.689, 10.235], [2.292, 3.278, 0.616], [6.523, 6.181, 7.25], [7.616, 5.173, 9.937], [5.408, 9.536, 0.121], [9.32, 7.497, 0.151], [8.003, 2.311, 0.25], [8.501, 5.676, 4.661], [9.366, 10.56, 0.475], [1.43, 7.386, 7.774], [9.816, 9.646, 8.651], [3.917, 5.006, 6.816], [10.661, 0.658, 5.276], [7.557, 9.099, 2.173], [6.27, 4.028, 5.424], [1.29, 10.226, 7.751], [5.452, 2.609, 7.839], [4.208, 7.886, 6.628], [5.028, 2.042, 0.192], [5.307, 10.215, 5.871], [7.632, 1.502, 6.056], [1.959, 8.995, 2.517], [6.901, 9.175, 8.268], [4.183, 0.045, 8.583], [3.169, 2.936, 8.76], [3.947, 4.987, 3.776], [7.374, 6.231, 1.756], [0.813, 6.938, 2.094]], "Y": [[10.127, 2.533, 8.861], [4.117, 6.229, 0.548], [0.789, 7.828, 5.092], [7.316, 3.268, 2.858], [1.924, 0.325, 10.566], [0.895, 4.124, 4.772], [4.772, 8.432, 3.332], [2.932, 1.755, 3.238], [8.277, 8.905, 5.608]]}}, "structure_relaxed_by_dft": {"cubic_cell_side_angstrom": 10.696, "positions_angstrom": {"N": [[8.333, 3.672, 10.065], [8.134, 7.706, 1.435], [8.353, 9.8, 7.821], [0.294, 8.719, 7.67], [8.696, 1.004, 10.219], [9.674, 9.07, 10.321], [5.168, 3.813, 6.687], [2.742, 4.3, 7.825], [7.67, 5.541, 3.186], [3.863, 1.597, 7.649], [6.479, 2.187, 1.019], [0.874, 6.063, 6.734], [7.138, 5.473, 5.81], [4.775, 6.413, 7.257], [5.166, 8.551, 5.428], [4.158, 0.488, 5.124], [0.218, 4.652, 9.168], [0.361, 1.588, 3.857], [2.573, 8.072, 6.729], [2.698, 10.059, 8.672], [6.474, 5.516, 0.578], [1.43, 0.457, 6.275], [7.175, 2.689, 4.968], [5.413, 9.97, 7.626], [4.737, 0.322, 10.225], [1.955, 2.437, 9.8], [10.624, 6.505, 0.697], [2.263, 4.957, 0.427], [0.185, 0.287, 8.796], [4.85, 3.0, 9.403], [3.665, 2.402, 1.173]], "O": [[1.094, 2.742, 1.677], [10.207, 9.797, 4.976], [9.491, 4.42, 4.599], [6.129, 9.738, 1.655], [1.73, 6.904, 9.309], [9.258, 1.242, 6.063], [6.88, 0.069, 5.545], [2.63, 2.621, 5.292], [0.387, 8.493, 2.647], [7.12, 8.744, 3.68], [4.44, 8.341, 0.558], [6.54, 8.972, 9.831], [8.564, 6.51, 9.782], [4.378, 6.272, 2.844], [7.044, 7.723, 7.426], [6.886, 1.881, 7.499], [2.668, 8.643, 3.91], [9.089, 2.437, 1.863], [6.783, 5.255, 8.52], [2.268, 7.581, 1.559], [0.356, 3.364, 6.885], [3.405, 5.407, 5.273], [8.644, 10.277, 1.94], [2.539, 10.361, 1.974], [2.798, 4.042, 3.193], [9.256, 7.085, 5.016], [5.346, 4.156, 4.015], [0.067, 0.506, 1.188], [0.896, 6.104, 3.464]], "Si": [[2.981, 1.262, 6.077], [10.563, 1.804, 2.253], [0.965, 4.665, 7.673], [0.982, 5.673, 10.222], [2.282, 3.276, 0.619], [6.502, 6.19, 7.246], [7.581, 5.163, 9.937], [5.423, 9.553, 0.171], [9.29, 7.487, 0.155], [7.984, 2.299, 0.245], [8.501, 5.679, 4.685], [9.381, 10.547, 0.487], [1.392, 7.364, 7.751], [9.805, 9.631, 8.646], [3.906, 4.976, 6.805], [10.668, 0.655, 5.256], [7.593, 9.118, 2.206], [6.274, 4.015, 5.423], [1.299, 10.203, 7.733], [5.451, 2.597, 7.826], [4.148, 7.811, 6.522], [5.015, 2.038, 0.198], [5.305, 10.205, 5.86], [7.629, 1.497, 6.021], [1.976, 8.958, 2.494], [6.88, 9.19, 8.26], [4.192, 0.045, 8.565], [3.164, 2.92, 8.751], [3.94, 4.984, 3.767], [7.36, 6.242, 1.778], [0.794, 6.907, 2.081]], "Y": [[10.093, 2.509, 8.825], [4.099, 6.214, 0.556], [0.789, 7.822, 5.065], [7.298, 3.311, 2.832], [1.953, 0.309, 10.548], [0.898, 4.129, 4.768], [4.809, 8.436, 3.267], [2.921, 1.75, 3.238], [8.301, 8.915, 5.628]]}}, "run_times": ["melt and quench on the learned potential PET-MAD-S 1.6 (with VASP's single points, to correct its pressure), 6 runs (100 to 102 atoms): 7,463 to 8,104 s each on 4 vCPUs (AMD EPYC).", "r²SCAN+rVV10 relaxation in VASP, 6 runs (100 to 102 atoms): 206 to 487 s each on 16 vCPUs (AMD EPYC, Intel Xeon).", "r²SCAN response to a field in VASP, 4 runs (100 to 102 atoms): 815 to 2,132 s each on 16 vCPUs (AMD EPYC).", "r²SCAN+rVV10 force constants in VASP, 4 runs (100 to 102 atoms): 329 to 864 s each on 16 vCPUs (AMD EPYC, Intel Xeon).", "r²SCAN+rVV10 elastic constants in VASP, 6 runs (100 to 102 atoms): 511 to 2,420 s each on 16 vCPUs (AMD EPYC, Intel Xeon).", "HSE06 levels in VASP, 4 runs (100 to 102 atoms): 137 to 257 s each on 16 vCPUs (AMD EPYC, Intel Xeon).", "r²SCAN optical spectrum in VASP, 4 runs (100 to 102 atoms): 330 to 793 s each on 16 vCPUs (AMD EPYC, Intel Xeon)."]}